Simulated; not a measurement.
{"formula": "KSr4Sb3O12", "space_group": "Im-3m", "property": "spin–orbit splittings at the band edges", "method": {"name": "r²SCAN with spin–orbit coupling", "program": "dft", "known_error": "In our tests on 11 semiconductors with no atom heavier than tellurium, r²SCAN's split-off energies were typically 5% under the measured ones (in Carrier and Wei, arXiv:cond-mat/0403409), while its gaps are usually too narrow, and its spin splittings have had only one test against measurement (Sakano et al., arXiv:1205.3005)."}, "notes": ["The bands, and so the gap, were made self-consistent with spin–orbit coupling, with no atom moved.", "The crystal has an inversion, which with time reversal keeps every level twofold, so no band's spins are split.", "The remaining notes are on the crystal's structure and ground state.", "The gap in r²SCAN is typically 20 to 30% too narrow, by our tests."], "structure": {"cell": {"a": 8.286}, "sites": [["K", "2a", 0, 0, 0], ["Sr", "8c", 0.25, 0.25, 0.25], ["Sb", "6b", 0, 0.5, 0.5], ["O", "12d", 0.25, 0, 0.5], ["O", "12e", 0.2762, 0, 0]], "relaxed_in": "r²SCAN", "starting_structure": "a guess, made by putting other elements into a known structure and scaling its cell"}, "values": {"r²SCAN_gap_without_the_coupling_eV": 3.18, "r²SCAN_gap_with_the_coupling_eV": 3.18, "valence_top_at": "H", "conduction_bottom_at": "Γ", "valence_split_off_energy_eV": 0.019, "valence_spin_splitting_meV": 0, "valence_spin_splitting_coefficient_α_eV_Å": 0, "conduction_spin_splitting_meV": 0, "conduction_spin_splitting_coefficient_α_eV_Å": 0}, "ground_state": {"method": "r²SCAN", "program": "dft", "energy_above_hull_meV_per_atom": 129, "magnetic_order": "none"}, "notes_on_the_results": {"notes": ["Without the coupling, the valence edge at H is a threefold level. With it, the edge there is fourfold, counting spins, and a twofold level lies 19 meV lower, which is the split-off energy.", "Without the coupling, the conduction edge isn't a threefold level that lies clear of the other bands, so it gets no split-off energy."]}, "run_times": {"this_property": ["r²SCAN+SOC single point with band energies (20 atoms, 32 k-points, with a search for the band edges over many further k-points): 20 s on 16 vCPUs (Intel Xeon)."]}}